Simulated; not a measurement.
{"formula": "C4H8CdF4MoN2O4", "space_group": "P3_221", "property": "orbital make-up of the electronic states", "method": {"name": "r²SCAN+rVV10, with Löwdin's projections of the states", "program": "our DFT code", "known_error": "In our tests on 61 crystals, our DFT code and VASP agreed within 0.05 eV on a centre and 1 point on a share nine times in ten, but another choice of orbitals often changes a share by 10 to 60% of itself, and typically moves a centre by 0.1 eV, or by 0.3 for an early metal's d and 0.7 for a metal's p."}, "notes": ["Our DFT code projects the states on free atoms' orbitals, made orthogonal by Löwdin's method, and our own script averages over energy, so counts and shares are approximate.", "A shell's centre is the mean energy of the middle 80% of its filled states, over all its element's atoms, and its marks are the means around their 10% and 90% points. Its count includes its share of the bonds, so a formally empty shell has one too.", "In our tests against measurement (in arXiv:1505.05245 and arXiv:2007.11150), r²SCAN put the d states of Zn and Cd 1.6 to 3.2 eV too high.", "Energies are from the valence-band top, and states are counted down to −12 eV, or −17 for Cd 4d. A shell may have gaps between its marks, so its centre is a mean and needn't be a level. Weight in a distant band can pull a mark far out, and the centre too.", "The shares of the highest filled and the lowest empty state are means over any states that are degenerate with them. Those within 0.3 eV can differ, since a flatter band nearby can outweigh that state.", "The rest of the states lies in shells that aren't named, such as most elements' outer s, or in no orbital, as between the atoms. Most metals' empty p shells aren't projected on, so their neighbours' counts and shares take in part of that weight.", "The remaining notes are on the crystal's structure and ground state.", "The gap in r²SCAN+rVV10 is typically 20 to 30% too narrow, by our tests."], "caution": "Some of these results are doubtful; see the notes after them.", "values": {"filled_shells": {"N 2p": {"electrons_per_atom": 3.6, "centre_eV": -4.39, "lower_mark_eV": -9.9, "upper_mark_eV": -0.9}, "H 1s": {"electrons_per_atom": 0.5, "centre_eV": -6.19, "lower_mark_eV": -9.1, "upper_mark_eV": -3.2}, "Cd 4d": {"electrons_per_atom": 10.0, "centre_eV": -5.92, "lower_mark_eV": -6.7, "upper_mark_eV": -3.7}, "Mo 4d": {"electrons_per_atom": 3.2, "centre_eV": -4.61, "lower_mark_eV": -5.8, "upper_mark_eV": -2.5}, "C 2p": {"electrons_per_atom": 2.8, "centre_eV": -5.02, "lower_mark_eV": -10.1, "upper_mark_eV": -0.8}, "O 2p": {"electrons_per_atom": 4.8, "centre_eV": -3.13, "lower_mark_eV": -7.2, "upper_mark_eV": -1.1}, "F 2p": {"electrons_per_atom": 5.6, "centre_eV": -3.34, "lower_mark_eV": -5.4, "upper_mark_eV": -1.9}}, "shares_within_0.3_eV_of_the_valence_band_top_percent": {"N 2p": 38, "C 2p": 16, "O 2p": 16, "Cd 4d": 9, "H 1s": 6, "F 2p": 3, "the rest": 12}, "shares_within_0.3_eV_of_the_conduction_band_bottom_percent": {"Mo 4d": 41, "N 2p": 17, "O 2p": 17, "C 2p": 14, "F 2p": 7, "the rest": 4}, "shares_of_the_highest_filled_state_percent": {"N 2p": 37, "O 2p": 17, "C 2p": 16, "Cd 4d": 9, "H 1s": 6, "F 2p": 3, "the rest": 12}, "shares_of_the_lowest_empty_state_percent": {"Mo 4d": 62, "O 2p": 20, "F 2p": 13, "the rest": 5}}, "structure": {"cell": {"a": 7.394, "c": 15.803}, "sites": [["N", "3a", 0.05, 0, "2/3"], ["N", "3a", 0.4235, 0, "2/3"], ["H", "6c", 0.0155, 0.3735, 0.5792], ["H", "6c", -0.026, 0.8125, 0.5595], ["H", "6c", 0.1953, 0.5042, 0.2292], ["H", "6c", 0.19, 0.5751, 0.0689], ["Cd", "3a", 0.7376, 0, "2/3"], ["Mo", "3b", 0.497, 0, "1/6"], ["C", "6c", 0.1048, 0.1954, 0.2745], ["C", "6c", 0.1075, 0.3843, 0.2755], ["O", "6c", 0.1362, 0.428, 0.0811], ["O", "6c", 0.1789, 0.7297, 0.8775], ["F", "6c", 0.1714, 0.3625, 0.878], ["F", "6c", 0.1553, 0.5244, 0.7319]], "relaxed_in": "r²SCAN+rVV10", "starting_structure": "a measured one from the Crystallography Open Database"}, "ground_state": {"method": "r²SCAN+rVV10", "program": "our DFT code", "energy_above_hull_meV_per_atom": 148, "magnetic_order": "none"}, "notes_on_the_results": {"notes": ["What a shell has below the lowest energy that is counted, as in the 2s bands of N, O and F, is left out, so its count can be short. That limit may run through a band here, so the marks and centres of C 2p may depend on it."]}, "run_times": {"this_property": ["Our DFT code, r²SCAN+rVV10 single point with density of states (72 atoms, 48 k-points, 324-point k-mesh for the density of states): 2.6 min on 16 vCPUs (AMD EPYC)."]}}